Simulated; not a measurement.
{"formula": "TaV2Co5", "space_group": "I4/mmm", "property": "plasma frequency and Fermi velocity", "method": {"name": "r²SCAN", "program": "The DFT code and BoltzTraP2 26.3.1", "known_error": "In our tests on 28 metals, its plasma frequencies missed the measured ones by 13% in the median and were mostly too high, most of all in the magnets Fe and FeSn, at 1.7 and 2.6 times the measured."}, "notes": ["BoltzTraP2 interpolated the bands from 3434 irreducible k-points. The sums over the Fermi surface are at 300 K, without spin–orbit coupling. The plasma frequency is Drude's, unscreened. All electrons are taken to have one mean free path λ, which isn't calculated. Correlations that make electrons heavier are left out.", "These are the figures of the magnetic order that is given, and can change much with that order.", "The remaining notes are on the crystal's structure and ground state.", "r²SCAN puts the magnetic metals Cr, Fe and Co too low in energy beside many of their compounds, so one that has been made can seem unstable, most of all where that element is among its competing phases.", "r²SCAN can give a metal moments that are too large, or that the real one lacks, and can choose the wrong order."], "caution": "The crystal's structure or ground state is in some doubt; see the notes after the results.", "structure": {"cell": {"a": 4.088, "c": 11.79}, "sites": [["Ta", "2a", 0, 0, 0], ["V", "4e", 0, 0, 0.2577], ["Co", "2b", 0, 0, 0.5], ["Co", "8g", 0, 0.5, 0.129]], "relaxed_in": "r²SCAN", "starting_structure": "a calculated one from the Alexandria database"}, "values": {"plasma_frequency_eV": 2.97, "rms_fermi_velocity_1e5_m_per_s": 2.34, "resistivity_times_mean_free_path_1e-16_ohm_m2": 15.1, "lowest_plasma_frequency_eV": 2.81, "highest_plasma_frequency_eV": 3.04, "resistivity_times_mean_free_path_along_best_axis_1e-16_ohm_m2": 14.0, "resistivity_times_mean_free_path_along_worst_axis_1e-16_ohm_m2": 17.9, "spin_polarisation_of_current_percent": 72}, "ground_state": {"method": "r²SCAN", "program": "dft", "energy_above_hull_meV_per_atom": 54, "magnetic_order": "ferromagnetic"}, "notes_on_the_results": {"notes": ["The plasma frequency is 3.04 eV in the ab plane and 2.81 along c, with a root mean square of 2.97.", "The resistivity times λ is 14.0 × 10⁻¹⁶ Ω m² in the ab plane and 17.9 along c, with a harmonic mean of 15.1.", "The mean plasma frequency is 2.75 eV for the majority spin and 1.12 eV for the minority spin, which add in squares. In these sums the two spins have 0.67 and 0.10 states per eV and atom, with root-mean-square velocities of 2.31 and 2.48 × 10⁵ m/s. With one relaxation time, the current's spin polarisation is 72%, in favour of the majority spin.", "The remaining notes are on the crystal's structure and ground state.", "The crystal's relaxation moved far from the starting structure."]}, "run_times": {"this_property": ["r²SCAN single point with band energies, 17 runs (8 atoms, 864 k-points, spin-polarised): from 9 s (bands at 87 k-points) to 27 s (bands at 491 k-points) on 16 vCPUs (AMD EPYC), summing to 5.7 min.", "BoltzTraP2, band interpolation and Boltzmann transport, 4 runs (8 atoms, 14 bands): from 7 s (87 irreducible k-points) to 24 s (1,237 irreducible k-points) on 4 vCPUs (AMD EPYC), summing to 49 s.", "BoltzTraP2, band interpolation and Boltzmann transport (8 atoms, 14 bands, 3,434 irreducible k-points): 89 s on 32 vCPUs (AMD EPYC).", "Together these used 2.4 vCPU-hours."]}}